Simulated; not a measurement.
{"formula": "Ba2CaBi2", "space_group": "Cmc2_1", "property": "point defect", "of": {"defect": "Ba on Ca's site"}, "method": {"name": "HSE06 supercell at one k-point, with the atoms held where r²SCAN+rVV10 left them after a search in PBEsol, and corrected for its size", "program": "VASP 6.6.1, with our DFT code for the band gap and the permittivities, and pydefect 0.10.1 for the correction"}, "notes": ["Charges from +2 to −2 were calculated, in a supercell of 50 atoms whose images lie 13.2 Å apart. There, at one mean-value k-point, away from Γ, VASP relaxed 15 defect structures with PBEsol, and then, with r²SCAN+rVV10, the best at each charge that the defect held. A relaxation stops, often at its first step in the second functional, once it is predicted to gain under 4 meV more in the first or 8 meV in the second, and that gain is counted. One that runs out of steps may have up to 50 meV left. The size correction (after Kumagai and Oba) uses a static permittivity of 14.4 to 15.3 by axis.", "An electron that might trap itself beside it wasn't sought. Only the nearest neighbours are listed, so longer bonds may be left out.", "The remaining notes are on the crystal's structure and ground state.", "Without spin–orbit coupling, the gap in r²SCAN+rVV10 of a compound of Pb, Bi or Po can be far wider than the real one, as it is in PbTe and Bi₂Te₃.", "With spin–orbit coupling a gap in r²SCAN+rVV10 is usually too narrow, so it needn't be nearer the real one than the gap without."], "structure": {"cell": {"a": 5.169, "b": 19.292, "c": 8.694}, "sites": [["Ba", "4a", 0, 0.0361, 0], ["Ba", "4a", 0, 0.2018, 0.3338], ["Ca", "4a", 0, 0.404, 0.1521], ["Bi", "4a", 0, 0.1762, 0.7428], ["Bi", "4a", 0, 0.438, 0.7903]], "relaxed_in": "r²SCAN+rVV10", "starting_structure": "a calculated one from the Alexandria database"}, "values": {"host_band_gap_eV": 1.36, "stable_charges": [0], "transition_levels": []}, "ground_state": {"method": "r²SCAN+rVV10", "program": "our DFT code", "energy_above_hull_meV_per_atom": 1, "magnetic_order": "none"}, "notes_on_the_results": {"notes": ["VASP then ran HSE06 on one of the defect's structures and on the perfect cell, with the atoms held. Those are the states that were stable in r²SCAN or might become so, and the hybrid hasn't tested any other charge. The valence-band top is the perfect cell's highest level, moved by r²SCAN's step from its k-point to the true top, and the gap of 1.4 eV is HSE06's by our DFT code. These values leave out spin–orbit coupling, which narrows the ground state's gap by 0.37 eV.", "The defect is neutral at every Fermi level, with no level found in the gap. No positive state was found to be stable in the gap. No negative state was found to be stable in the gap.", "Counting from the valence-band top, the study from r²SCAN+rVV10's energies, in the same gap, has no level in the gap.", "At a charge of 0, it has 4 Bi at 3.32 to 3.43 Å and 2 Ba at 3.92 Å, where Ca had 4 Bi at 3.11 to 3.28 Å and 2 Ba at 3.86 Å."], "on_the_method": {"known_error": "This sort of defect wasn't checked systematically, but donors' levels deeper than 0.1 eV were 0.3 eV from measured ones on average, and anion vacancies' 0.5 eV."}}, "run_times": {"this_property": ["Our DFT code, r²SCAN single point, 2 runs (10 atoms): 14 s (24 k-points) and 33 s (120 k-points) on 4 vCPUs (AMD EPYC).", "Our DFT code, r²SCAN single point with band energies, 2 runs (10 atoms, 24 k-points): 16 s (bands at 8 k-points) and 36 s (bands at 49 k-points) on 4 vCPUs (AMD EPYC).", "Our DFT code, HSE06 single point with band energies (10 atoms, 48 k-points, bands at 1 k-point): 1.8 min on 32 vCPUs (AMD EPYC).", "Our DFT code, r²SCAN single point with band energies (10 atoms, 48 k-points, bands at 4 k-points): 19 s on 4 vCPUs (AMD EPYC).", "Our DFT code, r²SCAN DFPT Γ-point phonons, permittivity and Born charges with their ground state (10 atoms, 48 k-points, 324-point k-mesh for the density and further k-points of its own for the field's response): 2.6 min on 16 vCPUs (AMD EPYC).", "pydefect, finite-size charge corrections, 13 runs: 2 s each on 4 vCPUs (AMD EPYC), summing to 26 s.", "Its runs, timed or not, include those on the perfect crystal, and the semilocal search for the defect's structures."]}}